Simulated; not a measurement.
{"formula": "C12H12N2O5SZn", "space_group": "P-1", "property": "relaxed structure and formation energy", "method": {"name": "r²SCAN+rVV10", "program": "dft", "known_error": "On molecular and organic crystals with hydrogen in our tests, none with a Hubbard U, it put 14 formation energies 0.1 eV per atom below their measured enthalpies, and made volumes 5% too small, on average. Its competing phases and elements may have used any of our builds. Put on one zero, their energies agreed within 0.13 meV per atom in nine of ten, but about one magnetic run in fifty ended in another state."}, "notes": ["The hull is built from a list of measured and predicted phases of these elements, in the same method. Most of those were relaxed by a learned potential and then loosely by DFT, which in a few left the potential's cell as it was.", "The formation energy leaves out zero-point energy, which matters with so much hydrogen.", "The cohesive energy is relative to free atoms, and not to free molecules.", "An organic compound can lie far above the hull and still keep, since its bonds change only over high barriers.", "The groups are judged by their atoms' distances, and leave out bonds to metals.", "A label such as N1 counts that element's sites, in the structure's order.", "The formation energy is relative to N₂ molecules, H₂ molecules, hcp Zn, graphite, O₂ molecules and orthorhombic S₈.", "Our list of phases has no other structure of this formula, so none was compared.", "In a crystal of molecules, the gap in r²SCAN+rVV10 was typically 35 to 45% narrower than by G₀W₀ in our tests."], "caution": "Some of these results are doubtful; see the notes after them.", "structure": {"cell": {"a": 6.936, "b": 10.091, "c": 10.332, "alpha": 65.42, "beta": 79.66, "gamma": 76.09}, "sites": [["N", "2i", 0.2096, 0.2679, 0.1775], ["N", "2i", 0.2185, 0.3292, 0.4067], ["H", "2i", 0.1249, 0.0223, 0.7856], ["H", "2i", 0.1036, 0.9482, 0.9516], ["H", "2i", 0.1983, 0.1206, 0.0903], ["H", "2i", 0.2172, 0.2619, 0.6233], ["H", "2i", 0.2282, 0.3018, 0.8399], ["H", "2i", 0.2597, 0.5092, 0.6067], ["H", "2i", 0.2567, 0.5631, 0.7921], ["H", "2i", 0.2836, 0.7139, 0.3689], ["H", "2i", 0.2958, 0.7419, 0.891], ["H", "2i", 0.3088, 0.7964, 0.1033], ["H", "2i", 0.3946, 0.0634, 0.8455], ["H", "2i", 0.4385, 0.9221, 0.2778], ["Zn", "2i", 0.1355, 0.1521, 0.3961], ["C", "2i", 0.2099, 0.2339, 0.0666], ["C", "2i", 0.228, 0.3371, 0.9255], ["C", "2i", 0.2293, 0.3542, 0.5211], ["C", "2i", 0.2316, 0.4059, 0.1538], ["C", "2i", 0.2362, 0.4386, 0.2757], ["C", "2i", 0.2465, 0.4788, 0.8997], ["C", "2i", 0.2539, 0.4917, 0.5112], ["C", "2i", 0.251, 0.5168, 1.0155], ["C", "2i", 0.2607, 0.5809, 0.2557], ["C", "2i", 0.2672, 0.6058, 0.379], ["C", "2i", 0.2757, 0.6596, 0.9988], ["C", "2i", 0.2807, 0.6908, 0.1141], ["O", "2i", 0.1297, 0.0382, 0.8729], ["O", "2i", 0.1357, 1.0044, 0.6274], ["O", "2i", 0.1558, 0.7698, 0.6088], ["O", "2i", 0.3336, -0.0369, 0.432], ["O", "2i", 0.5207, 0.0979, 0.8086], ["S", "2i", 0.286, 0.8798, 0.5942]], "relaxed_in": "r²SCAN+rVV10", "before_relaxation": {"source": "a measured one from the Crystallography Open Database", "space_group": "P-1", "cell": {"a": 7.574, "b": 10.397, "c": 10.399, "alpha": 64.17, "beta": 69.39, "gamma": 79.33}, "sites": [["N", "2i", 0.1764, 0.2933, 0.1505], ["N", "2i", 0.1976, 0.3454, 0.3762], ["H", "2i", 0.097, 0.031, 0.786], ["H", "2i", 0.13, 0.999, 0.934], ["H", "2i", 0.1403, 0.1713, 0.0628], ["H", "2i", 0.1937, 0.2962, 0.5825], ["H", "2i", 0.2053, 0.3379, 0.8183], ["H", "2i", 0.2612, 0.5179, 0.5481], ["H", "2i", 0.2774, 0.5654, 0.7594], ["H", "2i", 0.3094, 0.7048, 0.3184], ["H", "2i", 0.3331, 0.7441, 0.8489], ["H", "2i", 0.34, 0.7922, 0.0408], ["H", "2i", 0.346, 0.067, 0.855], ["H", "2i", 0.435, 0.974, 0.202], ["Zn", "2i", 0.1043, 0.1643, 0.3834], ["C", "2i", 0.171, 0.2629, 0.0403], ["C", "2i", 0.2094, 0.363, 0.8928], ["C", "2i", 0.2121, 0.3707, 0.488], ["C", "2i", 0.2227, 0.4262, 0.1166], ["C", "2i", 0.2313, 0.4565, 0.2382], ["C", "2i", 0.253, 0.4976, 0.8578], ["C", "2i", 0.2537, 0.5045, 0.4674], ["C", "2i", 0.2612, 0.5347, 0.9714], ["C", "2i", 0.2736, 0.5929, 0.2095], ["C", "2i", 0.2832, 0.6152, 0.3314], ["C", "2i", 0.3065, 0.6725, 0.9455], ["C", "2i", 0.3115, 0.7011, 0.06], ["O", "2i", 0.1067, 0.0737, 0.8475], ["O", "2i", 0.1211, 0.9979, 0.6098], ["O", "2i", 0.1747, 0.7893, 0.5594], ["O", "2i", 0.3172, 0.0154, 0.3715], ["O", "2i", 0.4694, 0.0643, 0.8611], ["S", "2i", 0.2801, 0.9126, 0.5367]]}}, "values": {"formation_energy_eV_per_atom": -0.392, "energy_above_hull_meV_per_atom": 204, "cohesive_energy_eV_per_atom": 4.91, "band_gap_eV": 2.39, "gap_is_direct": false, "least_direct_gap_eV": 2.42, "density_g_per_cm3": 1.89, "volume_Å3_per_atom": 9.63, "magnetic_order": "none", "covalent_groups_of_non_metals_per_formula_unit": {"C12H8N2": 1, "H2O": 2, "SO3": 1}, "dimensions_of_bonding": 0, "is_polar": false, "nearest_neighbours_Å": {"H–O": 0.96, "H–C": 1.08, "N–C": 1.33, "C–C": 1.36, "O–S": 1.54, "Zn–O": 1.99}, "neighbours": {"N1 and N2": "2 C at 1.33 to 1.35 Å (119° apart) and 1 Zn at 2.05 to 2.10 Å", "H1": "1 O at 0.99 Å, facing 1 O at 1.70 Å (O–H···O 174°)", "H2": "1 O at 0.96 Å, facing 1 O at 2.23 Å (O–H···O 119°)", "H3, H4, H5, H6, H7, H8, H9 and H10": "1 C at 1.08 to 1.09 Å", "H11 and H12": "1 O at 0.97 Å, facing 1 O at 1.80 to 1.87 Å (O–H···O 165 to 173°)", "Zn": "3 O (1 at 1.99, 1 at 2.00 and 1 at 2.23 Å) and 2 N at 2.05 and 2.10 Å", "C1 and C3": "1 H at 1.08 Å, 1 N at 1.33 Å and 1 C at 1.40 Å (N–C–C 122°)", "C2, C6, C7, C10, C11 and C12": "1 H at 1.08 to 1.09 Å and 2 C at 1.36 to 1.43 Å (C–C–C 119 to 121°)", "C4 and C5": "1 N at 1.35 Å and 2 C at 1.41 to 1.44 Å", "C8 and C9": "3 C at 1.41 to 1.43 Å", "O1 and O5": "2 H at 0.96 to 0.99 Å (105 to 106° apart)", "O2 and O4": "1 S at 1.54 Å and 1 Zn at 2.00 to 2.23 Å (S–O–Zn 92 to 101°)", "O3": "1 S at 1.54 Å and 1 Zn at 1.99 Å (S–O–Zn 116°)", "S": "3 O at 1.54 Å"}, "shortest_distances_of_other_pairs_Å": {"Zn–Zn": 3.66}, "lowest_mixture_of_other_formulas": [{"formula": "(NH4)2CO3·H2O", "space_group": "Pnma", "share_of_atoms": 0.515, "formation_energy_eV_per_atom": -0.855, "structure_is_from": "OQMD"}, {"formula": "C", "share_of_atoms": 0.333}, {"formula": "H2O", "space_group": "R-3", "share_of_atoms": 0.091, "formation_energy_eV_per_atom": -1.067, "structure_is_from": "the Materials Project"}, {"formula": "ZnS", "space_group": "F-43m", "share_of_atoms": 0.061, "formation_energy_eV_per_atom": -0.973, "structure_is_from": "the Materials Project"}], "energy_above_that_mixture_meV_per_atom": 204}, "measured": ["Measured at an unlisted temperature: a = 7.574 Å, b = 10.397 Å, c = 10.399 Å, α = 64.17°, β = 69.39° and γ = 79.33° (Inorganic Chemistry, 2007; COD 4307494). The relaxed volume is 7.8% smaller. In the measured cell, the relaxed fractional coordinates put the farthest atom 0.74 Å from its measured place."], "notes_on_the_results": {"notes": ["DFT reaches this structure both by itself and after a learned potential has taken the relaxation's first steps. No distortion of lower symmetry was looked for, except any that an order of spins or orbitals brings, so the crystal may be unstable against one.", "The crystal's relaxation moved far from the starting structure.", "Its volume ends 8% smaller and its cell's a ends 8% shorter than in the measured structure from which it began. The calculation leaves out thermal and zero-point expansion.", "Through its 2 N and 3 O, Zn shares an edge with 1 S, and a corner with 1 S. Through its 3 O, S shares an edge with 1 Zn, and a corner with 1 Zn. That count leaves out C.", "The strongest bonds, judged by their lengths, form separate Zn₂C₂₄O₆N₄H₁₆S₂ and H₂O groups, and the shortest contact between those is H–O at 1.70 Å. Between atoms other than H it is O–O at 2.69 Å.", "No moments survive from a start with parallel spins.", "The band gap is indirect, from the zone-boundary point k = (0.5, 0.5, 0.5) to Γ. The least direct gap lies at the zone-boundary point k = (0.5, 0.5, 0). Here k is in the reciprocal axes of the conventional cell."]}, "run_times": {"relaxation_and_ground_state": ["The learned potential PET-MAD, first guess at the structure, which DFT may not use (66 atoms): 75 s on 4 vCPUs (AMD EPYC).", "r²SCAN+rVV10 single point, 2 runs (66 atoms, spin-polarised): 23 s (12 k-points) and 44 s (18 k-points) on 16 vCPUs (Intel Xeon).", "r²SCAN+rVV10 relaxation, 5 runs (66 atoms): from 13 s (12 k-points, 9 steps) to 53 s (12 k-points, 15 steps) on 16 vCPUs, summing to 2.3 min.", "r²SCAN+rVV10 single point with band energies, 2 runs (66 atoms, 18 k-points): 33 s (bands at 65 k-points) and 40 s (bands at 53 k-points) on 16 vCPUs (Intel Xeon).", "Together these used 79 vCPU-minutes."]}}